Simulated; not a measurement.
{"step": "BOC(CH3)(CHC(CH3)(O))* → acac* + B*", "abbreviations": {"acac": "acetylacetonate, C5H7O2"}, "face": "Rh(111)", "about": "Part of a network of reactions for the thermal atomic layer deposition of Rh on itself. The slab was cut from the crystal at rev-vdW-DF2's lattice (a = 3.811 Å), and is 6.6 Å thick, with its lowest 50% of atoms held. In rev-vdW-DF2's tests of this slab with Cl, CO and an adatom, a finer k-mesh than the energies' moved an energy of adsorption by up to 0.01 eV (0.6%), a wider cell (where the site was the same) by 0.04 eV (2.1%), and more held layers by 0.06 eV (3.0%), where the percentages are of those energies' mean size. The clean slab has no moment in rev-vdW-DF2, but r²SCAN+rVV10 has a magnetic state that is 3 meV an atom lower, which isn't used.", "method": "Plane-wave PAW DFT in our DFT code. rev-vdW-DF2 made the structures and vibrations, from starts that learned potentials proposed, and r²SCAN+rVV10, optB88-vdW and RPBE are single points on those structures. optB88-vdW is close kin to rev-vdW-DF2, so their agreement shows little, and RPBE has no dispersion, so it binds large fragments too weakly. A star marks what is adsorbed. Each fragment is alone in its cell on a clean face, where a film that grows is crowded and rough. Energies are electronic, with no zero-point energy unless they say so. The slab is Rh64, with its lowest 32 atoms held, in a cell of 1.01 nm² by 25 Å, with a dipole correction. Its k-mesh is 2×2 shifted for structures and 3×3 shifted for energies, which are extrapolated from a Gaussian smearing of 0.2 eV. Each energy had a search for lower electronic states. rev-vdW-DF2's also tested for a magnet, and the other methods have spin only where it found one. Wavenumbers are with the slab held still, so by the reduced mass the stretch of a bond to one of its atoms is too low, by up to about half where that atom is much the lighter. Reactants and products are each at their lowest found, and apart, from runs that aren't among those timed here. Atoms count as bonded within 1.22 times the sum of their covalent radii plus 0.1 Å, and hollows of different stacking aren't told apart.", "search": "The learned potential PET-MAD began 18 scans and 40 guesses with the bonds half made, and refined the lowest, which it also tried at 24 other places. Another learned potential climbed from 32 copies of the lowest tops. DFT tried 4 of the lowest paths, and a lower one may exist. Moves between sites and conformers are taken to be faster than the step. One calculator jumped between all these structures, which is the likely cause of any warning on its trajectory's energy.", "known_errors": ["Against 15 barriers of small molecules on Ru, Rh, Ir and NiAl, derived from measurements (three are those of functionals that match molecular beams, one of them RPBE), the mean absolute error was 0.41 eV (46% of the mean size) in rev-vdW-DF2, 0.50 (55%) in r²SCAN+rVV10, 0.35 (39%) in optB88-vdW and 0.16 (18%) in RPBE. On average rev-vdW-DF2 put the 7 from the gas 0.56 eV (77%) too low, the 5 splittings on the surface 0.29 eV (31%) too low and the 3 recombinations 0.28 eV (22%) too high. In rev-vdW-DF2, 29 differences between them of over 0.2 eV (0.87 on average) were 58% off, and 86% had the right sign. So rev-vdW-DF2 missed our pass mark (0.2 eV and 25%, with differences under 50% off and 85% right in sign). RPBE met it. Trends between faces are barely tested. No measured case had a halogen, a precursor or a large ligand, or was on Mo or a silicide.", "A random 162 steps were searched again on PET-MAD alone, about three times as hard and from another seed. In rev-vdW-DF2 its top was over 0.1 eV lower (about 14% of a typical barrier) in 24, and that much higher in 11. Only 10 of the lower ones were converged saddles that lead to the products, and those were at most 0.5 eV lower.", "As a test of the program alone, VASP made r²SCAN+rVV10 single points on the same structures for 1099 steps of smaller fragments without spin. Its barriers differed from our DFT code's by a mean 0.004 eV (0.6% of their mean size), and by at most 0.03."], "outcome": "The top is a saddle that was converged on DFT's forces, with a negative curvature along its mode. DFT relaxations from its two sides gave the structures before and after it. Those could stop at 0.05 eV/Å, so either may be a shelf and no true minimum.", "top_above_the_reactants_eV": {"rev-vdW-DF2": 1.56, "r²SCAN+rVV10": 1.57, "optB88-vdW": 1.55, "RPBE": 1.62, "range": "0.07 eV, 4% of their mean size (0.02 eV without RPBE)"}, "reaction_energy_eV": {"rev-vdW-DF2": 1.02, "r²SCAN+rVV10": 0.94, "optB88-vdW": 1.0, "RPBE": 1.04, "range": "0.10 eV, 10% of their mean size (0.08 eV without RPBE)", "signs": "agree"}, "rates": {"about": "By transition-state theory, at kT/h over the highest in free energy of the top and the two sides, with no tunnelling, diffusion or count of equivalent paths. Where two fragments meet, a constant is per site, and is to be multiplied by both coverages. The adsorbate's atoms vibrate harmonically on a rigid slab, with imaginary modes and those under 50 cm⁻¹ raised to that, which understates the entropy of what is loosely bound.", "°C": [200, 300, 400], "forward": {"rev-vdW-DF2_zero_point_change_to_the_top_eV": -0.05, "rev-vdW-DF2_prefactor_over_the_top_at_300_°C_per_s": "4.8e+12", "log10_rate_constant_per_s": {"rev-vdW-DF2": [-3.5, -0.6, 1.4], "r²SCAN+rVV10": [-3.5, -0.7, 1.3], "optB88-vdW": [-3.4, -0.5, 1.5], "RPBE": [-4.1, -1.1, 1.0], "range": [0.7, 0.6, 0.5], "range_without_RPBE": [0.1, 0.2, 0.2]}}, "backward": {"rev-vdW-DF2_zero_point_change_to_the_top_eV": -0.02, "rev-vdW-DF2_prefactor_over_the_top_at_300_°C_per_s": "3.7e+12", "log10_rate_constant_per_s": {"rev-vdW-DF2": [7.1, 8.1, 8.8], "r²SCAN+rVV10": [6.1, 7.3, 8.1], "optB88-vdW": [7.0, 8.0, 8.7], "RPBE": [6.7, 7.8, 8.5], "range": [1.0, 0.8, 0.7], "range_without_RPBE": [1.0, 0.8, 0.7]}}}, "in_rev-vdW-DF2": {"apart": {"BOC(CH3)(CHC(CH3)(O))*": "B to 3 Rh; C to 1 Rh (×3); O to 2 Rh", "B*": "B to 3 Rh", "acac*": "C to 1 Rh (×3); O to 2 Rh; O to 1 Rh"}, "along_the_path": {"before": {"eV_against_the_top_on_the_structures_mesh": -0.56, "parting_B1–O2_Å": 1.41, "bonded": "B to 3 Rh; C to 1 Rh (×2); O to 1 Rh"}, "top": {"eV_against_the_top_on_the_structures_mesh": 0.0, "parting_B1–O2_Å": 2.04, "bonded": "B to 3 Rh; O to 1 Rh; C to 1 Rh (×3); O to 2 Rh"}, "after": {"eV_against_the_top_on_the_structures_mesh": -0.1, "parting_B1–O2_Å": 2.54, "bonded": "B to 3 Rh; O to 1 Rh; C to 1 Rh (×3); O to 2 Rh"}}, "at_the_top": {"bonds_to_the_slab_Å": {"B1–Rh(s)": [1.96, 1.99, 2.02], "O2–Rh(s)": [2.14], "C3–Rh(s)": [2.44], "C8–Rh(s)": [2.17], "C10–Rh(s)": [2.1], "O15–Rh(s)": [2.11, 2.27]}, "own_bonds_Å": {"O2–C3": 1.34, "C3–C4": 1.5, "C3–C8": 1.43, "C8–C10": 1.5, "C10–C11": 1.51, "C10–O15": 1.39}, "bader_charge_e": -0.3, "bader_charges_e": {"B1": 0.45, "O2": -1.03, "C3": 0.58, "C4": 0.02, "C8": -0.09, "C10": 0.46, "C11": 0.02, "O15": -0.93}, "work_function_eV": {"clean": 5.43, "with_it": 4.68}, "d_band_centre_of_the_bonded_atoms_when_clean_eV": -1.77, "largest_move_of_a_slab_atom_Å": 0.21, "wavenumbers_cm-1": "75i 95 135 140 192 197 214 218 235 297 325 342 375 435 476 483 517 519 565 575 760 831 858 915 973 986 996 1088 1145 1159 1244 1333 1345 1369 1401 1408 1417 1422 2905 2907 2956 2975 3000 3034 3040", "structure_Å": "B1 0.00 0.00 1.20; O2 1.60 -0.85 2.15; C3 2.02 -2.10 2.34; C4 1.09 -3.02 3.08; H5 1.46 -4.05 3.10; H6 1.01 -2.64 4.12; H7 0.08 -3.00 2.65; C8 3.41 -2.41 2.17; H9 3.77 -3.33 2.64; C10 4.46 -1.35 1.98; C11 4.51 -0.21 2.98; H12 4.74 -0.63 3.98; H13 3.55 0.31 3.03; H14 5.30 0.50 2.71; O15 5.71 -1.90 1.74; Rh(s) -1.39 -0.79 0.07; Rh(s) 1.46 -0.75 0.02; Rh(s) 0.03 1.66 0.09; Rh(s) 2.72 -3.06 0.21; Rh(s) 4.09 -0.70 0.02; Rh(s) 5.47 -3.11 0.03; Rh(s) 6.76 -0.77 0.07"}}, "run_times": ["a search for a fragment's poses with the learned potential PET-MAD (79 atoms): 549 s on 16 vCPUs (AMD EPYC).", "a search for a step's saddles with the learned potential PET-MAD (79 atoms): 1,642 s on 16 vCPUs (AMD EPYC).", "rev-vdW-DF2 search for a saddle and its ends in our DFT code, with the learned potential PET-MAD choosing the steps, 2 runs (79 atoms): 374 to 812 s each on 16 vCPUs (AMD EPYC).", "rev-vdW-DF2 relaxation of a slab in our DFT code (64 atoms): 27 s on 16 vCPUs (AMD EPYC).", "rev-vdW-DF2 single point on a slab in our DFT code, with a search for lower electronic states, 3 runs (64 to 79 atoms): 18 to 507 s each on 16 vCPUs (AMD EPYC).", "r²SCAN+rVV10 single point on a slab in our DFT code, with a search for lower electronic states, 2 runs (64 to 79 atoms): 101 to 252 s each on 16 vCPUs (AMD EPYC).", "optB88-vdW single point on a slab in our DFT code, with a search for lower electronic states, 2 runs (64 to 79 atoms): 40 to 87 s each on 16 vCPUs (AMD EPYC).", "RPBE single point on a slab in our DFT code, with a search for lower electronic states, 2 runs (64 to 79 atoms): 29 to 58 s each on 16 vCPUs (AMD EPYC).", "searches for saddles and their ends with a learned potential, and not DFT (79 atoms): 25 s on one shared H100.", "rev-vdW-DF2 force constants of an adsorbate by finite differences in our DFT code, 3 runs (79 atoms): 510 to 641 s each on 16 vCPUs (AMD EPYC)."]}